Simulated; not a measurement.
{"formula": "Rb2Al2As2O7", "space_group": "P-3m1", "property": "band gap", "method": {"name": "HSE06, without phonons or spin–orbit coupling, but for the values that name the coupling", "program": "dft", "known_error": "In our tests on crystals other than halides to which it gave 4 to 6 eV, HSE06 missed 14 measured band gaps by 0.4 eV on average, nearly always too narrow, and 28 edges of absorption by as much, either way."}, "notes": ["HSE06's band edges were sought on its k-mesh, at points where the ground state's bands lie at or near their edges, and where its own levels pointed to a narrower gap. So a place that symmetry doesn't fix is usually taken from those bands, and is only rough.", "Coordinates of k are in the reciprocal axes of the conventional cell."], "structure": {"cell": {"a": 5.495, "c": 8.566}, "sites": [["Rb", "2d", "1/3", "2/3", 0.4065], ["Al", "2c", 0, 0, 0.1975], ["As", "2d", "1/3", "2/3", 0.8294], ["O", "1a", 0, 0, 0], ["O", "6i", 0.1727, 0.8273, 0.7222]], "relaxed_in": "r²SCAN", "starting_structure": "a calculated one, made by putting other elements into a structure from the Materials Project or the Crystallography Open Database and relaxing it with the learned potential PET-OMat"}, "values": {"band_gap_eV": 5.66, "gap_type": "indirect", "valence_top_at": "near k = (0.25, 0.25, 0)", "conduction_bottom_at": "K", "least_direct_gap_eV": 5.7, "least_direct_gap_at": "K", "band_gap_with_spin_orbit_eV": 5.66}, "ground_state": {"method": "r²SCAN", "program": "dft", "energy_above_hull_meV_per_atom": 0, "band_gap_eV": 4.81, "magnetic_order": "none"}, "notes_on_the_results": {"notes": ["At their nearest, the two edges' k-points lie 0.19 Å⁻¹ apart.", "Spin–orbit coupling doesn't change the gap in r²SCAN on this structure, and so is taken not to change HSE06's."]}, "run_times": {"this_property": ["HSE06 single point with band energies (13 atoms, 36 k-points, bands at 4 k-points): 12 s on 16 vCPUs (AMD EPYC).", "r²SCAN+SOC single point with band energies (13 atoms, 75 k-points, with a search for the band edges over many further k-points): 9 s on 16 vCPUs (AMD EPYC).", "Together these used 5.6 vCPU-minutes.", "Of these, the runs added for a study of the band edges with spin–orbit coupling (methods run: r²SCAN+SOC) used 2.4 vCPU-minutes.", "A calculation may also rest on runs that weren't added for it."]}}